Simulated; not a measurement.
{"formula": "Sc6AuAs2Se3", "space_group": "C2/m", "property": "optical response and colour of a metal", "method": {"name": "r²SCAN", "program": "dft", "known_error": "In our tests on 21 metals, its reflectance near 633 nm missed the measured one by 4 percentage points in the median, but by 19 to 28 in copper, TiN and AuAl₂, and in an earlier test by 38 in VN."}, "notes": ["The spectrum is that of independent particles, without local fields or spin–orbit coupling. The free electrons' damping isn't calculated, but taken as 0.1 eV. The transitions between bands are smeared by 0.1 eV, and their lifetimes, which would smooth peaks and dips, are left out.", "A reflectance is a flat surface's at normal incidence, and the colour is that of its mirror reflection in daylight. They and ε are means over polarisations. The film is free-standing and has that mean ε, and the sunlight is AM1.5G. The sphere is far smaller than the wavelength, and a value for a range is a mean over photon energy. The dip is the lowest clear local minimum from 390 to 750 nm, and its place is only rough.", "The lowest plasmon is taken as the first energy at which ε₁ rises through zero with an ε₂ under 2, or under 5 if that zero is sharp. The strongest peak of energy loss can lie far higher. Over 8 eV ε₁ often grazes zero, so the plasmon can be many eV wide, and another zero could have counted. Its energy hasn't been tested against measurement."], "values": {"unscreened_plasma_energy_of_free_electrons_eV": 2.39, "least_unscreened_plasma_energy_over_polarisations_eV": 1.7, "polarisation_of_plasmon_and_onset": "in the direction in which the crystal conducts best", "lowest_plasmon_eV": 16.53, "interband_onset_eV": null, "reflectance_percent": {"450 nm": 31, "550 nm": 29, "633 nm": 31, "650 nm": 33}, "permittivity_at_633_nm": {"ε1": 1.9, "ε2": 6.8}, "dip_in_reflectance": {"wavelength_nm": 570, "reflectance_percent": 28}, "interband_ε2": {"0.5 eV": 49, "0.75 eV": 32, "1 eV": 22, "1.25 eV": 15, "1.5 eV": 9.9, "2 eV": 6.6, "3 eV": 6.7, "5 eV": 9.2}, "colour_CIELAB": {"L*": 62, "a*": 0, "b*": -2, "C*": 2}, "sunlight_absorbed_by_an_opaque_piece_percent": 56, "daylight_through_a_10_nm_film_percent": 51, "width_of_hyperbolic_range_eV": 0.0, "absorption_of_a_small_sphere_in_water_um2_per_um3": {"400 to 700 nm": 18, "700 to 1350 nm": 12}, "mean_interband_ε2_from_800_to_2500_nm": 23}, "structure": {"cell": {"a": 17.035, "b": 3.841, "c": 7.841, "beta": 104.32}, "sites": [["Sc", "4i", 0.1664, 0, 0.0884], ["Sc", "4i", 0.1715, 0, 0.5746], ["Sc", "4i", 0.4995, 0, 0.75], ["Au", "2a", 0, 0, 0], ["As", "4i", 0.3346, 0, 0.6685], ["Se", "2c", 0, 0, 0.5], ["Se", "4i", 0.3315, 0, 0.1698]], "relaxed_in": "r²SCAN", "starting_structure": "a calculated one from the Alexandria database"}, "ground_state": {"method": "r²SCAN", "program": "dft", "energy_above_hull_meV_per_atom": 46, "magnetic_order": "none"}, "notes_on_the_results": {"notes": ["The free electrons' plasma energy is 2.39 eV (2.7 along b, 2.6 nearly perpendicular to the ab plane and 1.7 at 4° from a). The plasmon is given for light polarised in the direction in which the crystal conducts best. That polarisation's ε₁ first rises through zero at 1.67 eV, but with an ε₂ of 6.7 that is too damped to count as a plasmon. The lowest zero that is sharp, or has little loss, is the plasmon at 16.53 eV.", "Up to 8 eV, the mean ε₂ of the transitions between bands has local peaks of 8.4 at 2.6 eV and 9.2 at 5.0 eV. For light polarised in the direction in which the crystal conducts best, the ε₂ of the transitions between bands is already over 1 at 0.3 eV, the lowest energy that is looked at, so no onset is given. A clear window, in which it stays under 1 just above the plasmon, is looked for only where the plasmon lies under 5 eV.", "At 633 nm, depending on the polarisation, the reflectance runs from 29 to 36%, a contrast of 7 points.", "Between 0.5 and 5 eV, a small sphere of it in water absorbs with its most prominent peak at 1.66 eV, where its cross-section for each volume is 19 μm² per μm³ and ε is −0.24 + 6.8i for the polarisation that absorbs most. By 5 eV that cross-section has risen further, to 42. The sphere's plasmon needs ε₁ near −3.5 and a small ε₂.", "From 5.45 eV to 6.62 eV, ε₁ is negative for one polarisation and positive for another, and that is the widest of several such stretches. But to count as hyperbolic it has to be larger in size than ε₂ in both, and no such range is 0.05 eV wide. Within that stretch it comes nearest at 5.68 eV, where ε is −0.96 + 7.5i along b and 1.4 + 7.8i at 31° from c."]}, "run_times": {"this_property": ["r²SCAN single point with independent-particle optics (12 atoms, 288 k-points, 144-point k-mesh for the optics, 184 bands, k·p interpolation between the k-points): 69 s on 16 vCPUs (AMD EPYC)."]}}